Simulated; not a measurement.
{"formula": "AuGaO2", "space_group": "R-3m", "property": "orbital make-up of the electronic states", "method": {"name": "r²SCAN, with Löwdin's projections of the states", "program": "our DFT code", "known_error": "In our tests on 61 crystals, our DFT code and VASP agreed within 0.05 eV on a centre and 1 point on a share nine times in ten, but another choice of orbitals often changes a share by 10 to 60% of itself, and typically moves a centre by 0.1 eV, or by 0.3 for an early metal's d and 0.7 for a metal's p."}, "notes": ["Our DFT code projects the states on free atoms' orbitals, made orthogonal by Löwdin's method, and our own script averages over energy, so counts and shares are approximate.", "A shell's centre is the mean energy of the middle 80% of its filled states, over all its element's atoms, and its marks are the means around their 10% and 90% points. Its count includes its share of the bonds, so a formally empty shell has one too.", "What a shell has below the lowest energy that is counted, as in the 2s bands of N, O and F, is left out, so its count can be short.", "Energies are from the valence-band top, and states are counted down to −12 eV, or −17 for Ga 4s. A shell may have gaps between its marks, so its centre is a mean and needn't be a level. Weight in a distant band can pull a mark far out, and the centre too.", "The shares of the highest filled and the lowest empty state are means over any states that are degenerate with them. Those within 0.3 eV can differ, since a flatter band nearby can outweigh that state.", "These states are calculated without spin–orbit coupling, which would split Au 5d."], "caution": "Some of these results are doubtful; see the notes after them.", "structure": {"cell": {"a": 3.003, "c": 18.48}, "sites": [["Au", "3a", 0, 0, 0], ["Ga", "3b", 0, 0, 0.5], ["O", "6c", 0, 0, 0.1132]], "relaxed_in": "r²SCAN", "starting_structure": "a calculated one from the Open Quantum Materials Database"}, "values": {"filled_shells": {"Au 5d": {"electrons_per_atom": 9.5, "centre_eV": -3.48, "lower_mark_eV": -5.7, "upper_mark_eV": -1.5}, "Ga 4s": {"electrons_per_atom": 0.5, "centre_eV": -7.99, "lower_mark_eV": -8.7, "upper_mark_eV": -4.8}, "Ga 4p": {"electrons_per_atom": 0.7, "centre_eV": -6.0, "lower_mark_eV": -7.8, "upper_mark_eV": -3.4}, "O 2p": {"electrons_per_atom": 4.9, "centre_eV": -5.21, "lower_mark_eV": -8.1, "upper_mark_eV": -2.6}}, "shares_within_0.3_eV_of_the_valence_band_top_percent": {"Au 5d": 63, "O 2p": 24, "the rest": 12}, "shares_within_0.3_eV_of_the_conduction_band_bottom_percent": {"Au 5d": 28, "Ga 4s": 18, "O 2p": 7, "Ga 4p": 1, "the rest": 45}, "shares_of_the_highest_filled_state_percent": {"Au 5d": 64, "O 2p": 25, "the rest": 11}, "shares_of_the_lowest_empty_state_percent": {"Au 5d": 29, "Ga 4s": 21, "O 2p": 3, "the rest": 47}}, "ground_state": {"method": "r²SCAN", "program": "our DFT code", "energy_above_hull_meV_per_atom": 3, "magnetic_order": "none"}, "notes_on_the_results": {"notes": ["The rest of the states lies in shells that aren't named, such as most elements' outer s, or in no orbital, as between the atoms. At the conduction-band bottom it is so large that the named shells are a poor description. Most metals' empty p shells aren't projected on, so their neighbours' counts and shares take in part of that weight.", "The remaining notes are on the crystal's structure and ground state.", "In r²SCAN, a gap as narrow as this crystal's is often half the real one, or less."]}, "run_times": {"this_property": ["Our DFT code, r²SCAN single point with density of states (4 atoms, 11×11×11 k-mesh, 21×21×21 k-mesh for the density of states): 22 s on 4 vCPUs (AMD EPYC)."]}}